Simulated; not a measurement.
{"formula": "RuAl", "space_group": "Pm-3m", "property": "the elastic constants, and the bulk, shear and Young's moduli", "method": {"name": "small strains, starting from the crystal as relaxed in MS2", "program": "VASP 6.6.1", "run_in": "MS2", "as_run": ["VASP strained the relaxed crystal, in MS2."], "in_general": "The cell is strained slightly along each independent direction, its atoms are relaxed, and the elastic constants are read from the stresses, in the ground state's own method and magnetic order. The moduli are Hill's means for a dense polycrystal at 0 K. They say how a perfect crystal gives at first, and nothing of when it yields or breaks. Our DFT code, VASP or ABINIT gives the forces and stresses, and our own scripts fit the constants to them. Outside our DFT code they also relax the atoms, and they correct VASP's stress for its cutoff."}, "notes": ["VASP strained the relaxed crystal, in MS2."], "structure": {"cell": {"a": 2.979}, "sites": [["Ru", "1a", 0, 0, 0], ["Al", "1b", 0.5, 0.5, 0.5]], "relaxed_in": "MS2", "starting_structure": "a measured one from the Crystallography Open Database"}, "values": {"bulk_modulus_in_GPa": 222, "shear_modulus_in_GPa": 116, "Young's_modulus_in_GPa": 297}, "notes_on_the_results": {"notes": ["Elastic constants in GPa (atoms relaxed under strains of about 2%): C₁₁ = 346, C₁₂ = 161, C₄₄ = 135.", "A polycrystal, by Hill's mean: bulk modulus 222 GPa, shear modulus 116 GPa, Young's modulus 297 GPa, Poisson's ratio 0.28."]}, "run_times": {"this_calculation": ["The learned potential PET-OMat, finite-difference Hessian to precondition DFT's relaxation, 2 runs (2 atoms): 1 s each on 4 vCPUs (Intel Xeon).", "VASP, MS2 relaxation in a fixed cell for the elastic constants, 2 runs (2 atoms, 27×27×27 k-mesh, 1 step): 3.1 to 3.2 min each on 16 vCPUs.", "Together these used 1.7 vCPU-hours."]}}